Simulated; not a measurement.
{"formula": "Mg2RhPd2Zn5", "space_group": "P4/mbm", "property": "plasma frequency and Fermi velocity", "method": {"name": "r²SCAN", "program": "The DFT code and BoltzTraP2 26.3.1", "known_error": "In our tests on 28 metals, its plasma frequencies missed the measured ones by 13% in the median and were mostly too high, most of all in the magnets Fe and FeSn, at 1.7 and 2.6 times the measured."}, "notes": ["BoltzTraP2 interpolated the bands from 1152 irreducible k-points. The sums over the Fermi surface are at 300 K, without spin–orbit coupling. The plasma frequency is Drude's, unscreened. All electrons are taken to have one mean free path λ, which isn't calculated. Correlations that make electrons heavier are left out."], "structure": {"cell": {"a": 8.87, "c": 3.919}, "sites": [["Mg", "4g", 0.1736, 0.6736, 0], ["Rh", "2a", 0, 0, 0], ["Pd", "4g", 0.3765, 0.8765, 0], ["Zn", "2c", 0, 0.5, 0.5], ["Zn", "8j", 0.0678, 0.1935, 0.5]], "relaxed_in": "r²SCAN", "starting_structure": "a calculated one from the Alexandria database"}, "values": {"plasma_frequency_eV": 4.77, "rms_fermi_velocity_1e5_m_per_s": 6.51, "resistivity_times_mean_free_path_1e-16_ohm_m2": 14.9, "lowest_plasma_frequency_eV": 4.17, "highest_plasma_frequency_eV": 5.8, "resistivity_times_mean_free_path_along_best_axis_1e-16_ohm_m2": 11.1, "resistivity_times_mean_free_path_along_worst_axis_1e-16_ohm_m2": 18.0}, "ground_state": {"method": "r²SCAN", "program": "dft", "energy_above_hull_meV_per_atom": 72, "magnetic_order": "none"}, "notes_on_the_results": {"notes": ["The plasma frequency is 4.17 eV in the ab plane and 5.80 along c, with a root mean square of 4.77. On their own k-mesh, these sums have 0.32 states per eV and atom at the Fermi level.", "The resistivity times λ is 18.0 × 10⁻¹⁶ Ω m² in the ab plane and 11.1 along c, with a harmonic mean of 14.9."]}, "run_times": {"this_property": ["r²SCAN single point with band energies, 10 runs (20 atoms, 160 k-points): from 18 s (bands at 40 k-points) to 96 s (bands at 320 k-points) on 16 vCPUs (Intel Xeon), summing to 10 min.", "BoltzTraP2, band interpolation and Boltzmann transport, 5 runs (20 atoms, 9 bands): from 4 s (40 irreducible k-points) to 18 s (1,152 irreducible k-points) on 4 vCPUs, summing to 44 s.", "Together these used 2.8 vCPU-hours."]}}